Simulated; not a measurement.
{"formula": "Ag2InBS4", "space_group": "I-4", "property": "point defect", "of": {"defect": "interstitial H"}, "method": {"name": "r²SCAN supercell at one k-point, searched from several starting structures in PBEsol, corrected for its size, and set against HSE06's band edges", "program": "VASP 6.6.1, with our DFT code for the band edges and the permittivity, and pydefect 0.10.1 for the correction", "known_error": "Hydrogen's levels were 0.07 eV from measured ones on average in eight semiconductors; formation energies were 0.5 eV off for Schottky and Frenkel pairs, nearly all in halides, and a like calculation of neutral oxygen vacancies was 0.8 eV off."}, "notes": ["Charges from +1 to −1 were calculated, in a supercell of 48 atoms whose images lie 10.3 Å apart. There, at one mean-value k-point, away from Γ, VASP relaxed ten defect structures with PBEsol, and then, with r²SCAN, the best at each charge that the defect held. A relaxation stops, often at its first step in the second functional, once it is predicted to gain under 4 meV more in the first or 8 meV in the second, and that gain is counted. One that runs out of steps may have up to 50 meV left. The size correction (after Kumagai and Oba) uses a static permittivity of 9.6 to 10.1 by axis.", "H₂ is taken as no richer than at 1000 K and 1 bar, and all else is at 0 K. Steam and hydrogen's other gaseous compounds are counted only as solids at 0 K, so in a crystal that hydrogen reduces easily the true formation energy is higher.", "Only its likeliest places were calculated, so a lower one may have been missed. Only the nearest neighbours are listed, so longer bonds may be left out.", "The remaining notes are on the crystal's structure and ground state.", "r²SCAN puts Cu's and Ag's filled d levels too high, so such a compound's gap is typically 0.6 to 1.1 eV too narrow, and can close."], "caution": "Some of these results are doubtful; see the notes after them.", "structure": {"cell": {"a": 5.657, "c": 10.108}, "sites": [["Ag", "2a", 0, 0, 0], ["Ag", "2c", 0, 0.5, 0.25], ["In", "2b", 0, 0, 0.5], ["B", "2d", 0, 0.5, 0.75], ["S", "8g", 0.1993, 0.2954, 0.6437]], "relaxed_in": "r²SCAN", "starting_structure": "a calculated one, made by putting other elements into a structure from the Materials Project or the Crystallography Open Database and relaxing it with the learned potential PET-OMat"}, "values": {"host_band_gap_eV": 2.15, "stable_charges": [1, -1], "transition_levels": [{"charges": "+1/-1", "above_valence_band_eV": 1.36, "below_conduction_band_eV": 0.79}], "formation_energy_with_fermi_level_at_valence_band_top_eV": {"+1": 0.38, "-1": 3.1}, "formation_energy_with_fermi_level_in_mid_gap_eV": 1.46, "growth_for_these_energies": {"favours_the_defect": "most", "chemical_potentials_from_elements_at_0_K_eV": {"H": -0.71}, "in_equilibrium_with": ["H₂ gas at 1000 K and 1 bar"]}}, "ground_state": {"method": "r²SCAN", "program": "our DFT code", "energy_above_hull_meV_per_atom": 23, "magnetic_order": "none"}, "notes_on_the_results": {"notes": ["Aligned by the mean electrostatic potential, HSE06's valence-band top lies 0.50 eV below r²SCAN's, and its conduction-band bottom 0.19 eV above r²SCAN's, whose gap is 1.46 eV with the supercell's settings. Unless it is said below, a deep level stays put while those edges move, so its depth changes by that edge's shift.", "The level (+1/−1) takes more than one electron at once (negative U), and there the charge 0 lies 0.61 eV higher with its electron self-trapped (and its self-interaction taken out).", "At a charge of +1, it has 1 S at 1.37 Å. At a charge of −1, it has 1 B at 1.20 Å, and one B atom has moved 1.2 Å towards it.", "These further numbers aren't settled. The distortion that traps the electron costs 0.83 eV, so that its light would peak at 1.14 eV.", "With the Fermi level at the valence-band top, the formation energy is 2.35 eV at a charge of 0. By these runs that charge is never stable."]}, "run_times": {"this_property": ["Our DFT code, r²SCAN single point (8 atoms, 4×4×4 k-mesh): 4 s on 4 vCPUs (AMD EPYC 9R45).", "Our DFT code, HSE06 single point with band energies (8 atoms, 5×5×5 k-mesh, bands at 2 k-points): 61 s on 16 vCPUs (AMD EPYC).", "Our DFT code, r²SCAN single point with band energies (8 atoms, 5×5×5 k-mesh, bands at 4 k-points): 8 s on 4 vCPUs (AMD EPYC).", "Our DFT code, r²SCAN DFPT Γ-point phonons, permittivity and Born charges with their ground state (8 atoms, 5×5×5 k-mesh, further k-points of its own for the field's response): 37 s on 16 vCPUs (AMD EPYC).", "pydefect, finite-size charge corrections, 17 runs: 2 to 3 s each on 4 vCPUs, summing to 36 s.", "Its runs, timed or not, include those on the perfect crystal, and any on an element, but not those behind its hull of competing phases."]}}